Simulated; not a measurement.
{"formula": "CeBiNSe2", "space_group": "P4/nmm", "property": "refractive index and optical absorption", "method": {"name": "r²SCAN with spin–orbit coupling, by independent particles, with the shift that would give HSE06's gap without the coupling, and without excitons, local fields or phonons", "program": "dft", "known_error": "In our tests it missed 15 measured gaps of compounds of Tl, Pb or Bi by 0.4 eV on average, mostly too low, and eight refractive indices were 4% too high."}, "notes": ["Each transition is smeared by 0.1 eV, which limits how well an onset is placed.", "Local fields would lower the index and the absorption most for light polarised perpendicular to its layers. In our tests on four layered semiconductors, that index less the one within the layers was 0.2 to 0.6 too high, so a large birefringence may be half the real one, and a small one many times too small or of the wrong sign. r²SCAN misplaces the f levels of Ce, so the transitions from or to them are unreliable.", "The remaining notes are on the crystal's structure and ground state.", "The ground state's two gaps alone don't show whether spin–orbit coupling has inverted the bands.", "Without spin–orbit coupling, the gap in r²SCAN+rVV10 of a compound of Pb, Bi or Po can be far wider than the real one, as it is in PbTe and Bi₂Te₃.", "With spin–orbit coupling a gap in r²SCAN+rVV10 is usually too narrow, unless the bands are inverted, so it needn't be nearer the real one than the gap without."], "structure": {"origin_choice": 2, "cell": {"a": 4.035, "c": 14.668}, "sites": [["Ce", "2c", 0.25, 0.25, 0.0755], ["Bi", "2c", 0.25, 0.25, 0.6372], ["N", "2a", 0.75, 0.25, 0], ["Se", "2c", 0.25, 0.25, 0.4002], ["Se", "2c", 0.25, 0.25, 0.8176]], "relaxed_in": "r²SCAN+rVV10", "starting_structure": "a calculated one, made by putting other elements into a structure from the Materials Project or the Crystallography Open Database and relaxing it with the learned potential PET-OMat"}, "values": {"refractive_index_at_long_wavelengths": 5.19, "electronic_permittivity": 27.0, "refractive_index_at_589_nm": 3.72, "refractive_index_at_589_nm_by_polarisation": {"across c": 3.6, "along c": 4.24}, "birefringence_at_long_wavelengths": 2.243, "birefringence_at_589_nm": 0.634, "abbe_number": null, "onset_of_direct_absorption_at_1_per_μm_eV": 0.44, "onset_above_band_gap_eV": 0.0, "onset_of_direct_absorption_at_10_per_μm_eV": 1.07, "direct_absorption_at_589_nm_per_μm": 63, "efficiency_of_an_ideal_solar_cell_0.5_μm_thick_by_direct_absorption_percent": 11.4}, "ground_state": {"method": "r²SCAN+rVV10", "program": "dft", "energy_above_hull_meV_per_atom": 30, "magnetic_order": "none"}, "notes_on_the_results": {"notes": ["Every transition is moved up by 0.15 eV, which without the coupling would make the least direct gap 1.01 eV, as in HSE06. The coupling narrows r²SCAN's least direct gap by 0.58 eV, to 0.29 eV, which the shift makes 0.44 eV. The band gap is taken as 0.44 eV too, since the change in r²SCAN's would leave the one in HSE06 at 0.48 eV, above that direct gap.", "Some polarisation reaches 1 per μm at 0.44 eV, and at 1.10 eV all of them do, a spread of 0.67 eV. By axis, it is first reached at 0.44 eV across c and 1.10 eV along c.", "Up to 7 eV, the mean ε₂, smoothed by 0.1 eV, has a peak of 24 at 1.8 eV.", "Light of 589 nm lies above the direct gap, so the index there is the real part of a complex one, which we haven't tested and which can change fast with the wavelength. The mean index doesn't rise from 656 nm to 486, where it is 4.10 and 2.70, so it has no Abbe number.", "Sunlight (AM1.5G) offers 66.8 mA/cm² above the band gap of 0.44 eV, of which a film 500 nm thick on a mirror, with no reflection at its front, absorbs 66.8. With only the radiative loss of a perfect absorber with that gap, a film's efficiency would be 11.4%.", "Without the coupling, by the same functional and shift, absorption would reach 1 per μm at 1.01 eV, which is 0.02 eV above its band gap of 0.99 eV; the spread between polarisations would be 0.40 eV; at 589 nm the absorption would be 53 per μm and the index 4.10; a film's efficiency would be 30.1%."]}, "run_times": {"this_property": ["r²SCAN single point, 2 runs (10 atoms): 9 s (36 k-points) and 14 s (243 k-points) on 4 vCPUs (Intel Xeon).", "r²SCAN single point with band energies, 5 runs (10 atoms, 128 k-points): from 11 s (bands at 6 k-points) to 42 s (bands at 80 k-points) on 4 vCPUs, summing to 2.1 min.", "HSE06 single point with band energies (10 atoms, 98 k-points, bands at 5 k-points): 2.9 min on 16 vCPUs (Intel Xeon).", "HSE06 single point (10 atoms, 98 k-points): 76 s on 16 vCPUs (Intel Xeon).", "r²SCAN+SOC single point with band energies (10 atoms, 64 k-points, with a search for the band edges over many further k-points): 14 s on 16 vCPUs (AMD EPYC).", "r²SCAN+SOC ground state and band symmetries (10 atoms, 72 k-points): 82 s on 16 vCPUs (Intel Xeon).", "r²SCAN+SOC single point with independent-particle optics (10 atoms, 200 k-points, 5,400-point k-mesh for the optics, 138 empty bands): 52 min on 32 vCPUs (Intel Xeon).", "r²SCAN single point with independent-particle optics (10 atoms, 200 k-points, 5,400-point k-mesh for the optics, 133 bands): 81 s on 16 vCPUs (Intel Xeon).", "r²SCAN single point with independent-particle optics (10 atoms, 144 k-points, 133 bands, k·p interpolation between the k-points): 1.9 min on 4 vCPUs (Intel Xeon).", "Together these used 30 vCPU-hours."]}}